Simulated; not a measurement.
{"formula": "Er2Au", "space_group": "Pnma", "property": "orbital make-up of the electronic states", "method": {"name": "r²SCAN, with Löwdin's projections of the states", "program": "our DFT code", "known_error": "In our tests on 61 crystals, our DFT code and VASP agreed within 0.05 eV on a centre and 1 point on a share nine times in ten, but another choice of orbitals often changes a share by 10 to 60% of itself, and typically moves a centre by 0.1 eV, or by 0.3 for an early metal's d and 0.7 for a metal's p."}, "notes": ["Our DFT code projects the states on free atoms' orbitals, made orthogonal by Löwdin's method, and our own script averages over energy, so counts and shares are approximate.", "A shell's centre is the mean energy of the middle 80% of its filled states, over all its element's atoms, and its marks are the means around their 10% and 90% points. Its count includes its share of the bonds, so a formally empty shell has one too.", "Energies are from the Fermi level, and states are counted down to −12 eV, or −17 for Er 5d. A shell may have gaps between its marks, so its centre is a mean and needn't be a level. Weight in a distant band can pull a mark far out, and the centre too.", "Densities of states are of both spins, and are converged to about 5%, except beside narrow peaks and in dips. Those at the Fermi level are averaged over about 0.1 eV, so beside a steep edge they take in its tail.", "The rest of the states lies in shells that aren't named, such as most elements' outer s, or in no orbital, as between the atoms. Most metals' empty p shells aren't projected on, so their neighbours' counts and shares take in part of that weight.", "The d shell of Er is wide enough to take in part of the neighbours' states, so its weight in the filled states and at the Fermi level can be too high.", "These states are calculated without spin–orbit coupling, which would split Au 5d.", "The remaining notes are on the crystal's structure and ground state.", "Er is calculated as trivalent, with its 4f electrons held in the core, so their moment and levels are left out. Its PAW file is pslibrary's, regenerated with an added f projector that was set by agreement with VASP.", "The ground state's values with spin–orbit coupling are our DFT code's without it, plus the changes that VASP finds in r²SCAN, since our DFT code can't add it with our PAW files that hold 4f electrons in the core."], "values": {"filled_shells": {"Er 5d": {"electrons_per_atom": 2.1, "centre_eV": -1.84, "lower_mark_eV": -5.3, "upper_mark_eV": -0.2}, "Au 5d": {"electrons_per_atom": 9.4, "centre_eV": -5.25, "lower_mark_eV": -5.5, "upper_mark_eV": -5.0}}, "states_at_the_fermi_level_per_eV_per_atom": 0.79, "mean_states_per_eV_per_atom_in_ranges_from_the_fermi_level": {"−1.5 to 0 eV": 0.72, "−0.3 to 0 eV": 0.89, "0 to 0.3 eV": 0.7, "0 to 1.5 eV": 0.84}, "shares_at_the_fermi_level_percent": {"Er 5d": 76, "Au 5d": 3, "the rest": 21}, "states_at_the_fermi_level_per_eV_per_atom_of_its_element": {"Er 5d": 0.9, "Au 5d": 0.075}}, "structure": {"cell": {"a": 7.007, "b": 4.893, "c": 8.777}, "sites": [["Er", "4c", 0.012, 0.25, 0.1752], ["Er", "4c", 0.1478, 0.25, 0.582], ["Au", "4c", 0.2429, 0.25, 0.9031]], "relaxed_in": "r²SCAN", "starting_structure": "a calculated one from the Materials Project"}, "ground_state": {"method": "r²SCAN", "program": "our DFT code", "energy_above_hull_meV_per_atom": 0, "magnetic_order_without_4f_moments": "none"}, "notes_on_the_results": {"notes": ["Within 1.5 eV of the Fermi level the density of states, per eV and atom and averaged over about 0.1 eV, is highest (1.86) at +1.25 eV. Within 1.5 eV of the Fermi level it is lowest (0.19) at +0.65 eV."]}, "run_times": {"this_property": ["Our DFT code, r²SCAN single point with density of states (12 atoms, 140 k-points, 1,120-point k-mesh for the density of states): 55 s on 16 vCPUs (AMD EPYC)."]}}